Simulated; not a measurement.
{"fragment": "CH3C(O)CHC(CH2)O", "formula": "C5H6O2", "covered_by": "Si*, 25 in the cell, or 15.9 a nm²", "face": "Rh(111)", "about": "Part of a network of reactions for the thermal atomic layer deposition of Rh on itself. The slab was cut from the crystal at rev-vdW-DF2's lattice (a = 3.811 Å), and is 6.6 Å thick, with its lowest 50% of atoms held. In rev-vdW-DF2's tests of this slab with Cl, CO and an adatom, a finer k-mesh than the energies' moved an energy of adsorption by up to 0.01 eV (0.6%), a wider cell (where the site was the same) by 0.04 eV (2.1%), and more held layers by 0.06 eV (3.0%), where the percentages are of those energies' mean size. The clean slab has no moment in rev-vdW-DF2, but r²SCAN+rVV10 has a magnetic state that is 3 meV an atom lower, which isn't used.", "method": "Plane-wave PAW DFT in our DFT code. rev-vdW-DF2 made the structures and vibrations, from starts that learned potentials proposed, and r²SCAN+rVV10, optB88-vdW and RPBE are single points on those structures. optB88-vdW is close kin to rev-vdW-DF2, so their agreement shows little. RPBE has no dispersion, so it binds large fragments too weakly, to the slab and to each other. A star marks what is adsorbed. Energies are electronic, with no zero-point energy unless they say so. PET-MAD ran with D3 dispersion. The slab is Rh100, with its lowest 50 atoms held, in a cell of 1.57 nm² by 25 Å, with a dipole correction. Its k-mesh is 2×2 shifted for structures and 3×3 for energies, which are extrapolated from a Gaussian smearing of 0.2 eV. Each energy had a search for lower electronic states. rev-vdW-DF2's also tested for a magnet, and the other methods have spin only where it found one. In a bond or a structure the slab's atoms are marked (s) and the layer's (l), and z is from the slab's highest atom under the layer alone. Atoms count as bonded within 1.22 times the sum of their covalent radii plus 0.1 Å, and hollows of different stacking aren't told apart. Wavenumbers are with the slab held still, so by the reduced mass the stretch of a bond to one of its atoms is too low, by up to about half where that atom is much the lighter. The layer is held still too, so the stretch of a heavy atom's bond to one of its light atoms can be several times too low. The layer serves as the surface. Its atoms stay near their places in the lowest arrangement found in which all touch the slab, and none of the slab's moves by over about 1.8 Å. Each energy is taken against that layer alone. Whatever the equation names is added to the whole layer. Whether such a layer would form, or last at a process's temperature, isn't tested here.", "the_layer_alone_in_rev-vdW-DF2": {"copies_by_their_bonds": {"Si to 3 Rh": 25}, "contacts_of_bonding_length_between_copies": {"Si–Si": 75}}, "known_errors": ["Against 9 binding energies of H, O and small molecules on Ru, Rh and Ir, derived from measurements, the mean absolute error was 0.33 eV (29% of the mean size) in rev-vdW-DF2, 0.49 (43%) in r²SCAN+rVV10, 0.33 (29%) in optB88-vdW and 0.29 (25%) in RPBE. In rev-vdW-DF2, all of them were too strong. RPBE's error is mostly that of NH₃ and two alkanes, which it binds too weakly or not at all. In rev-vdW-DF2, 7 differences between them of over 0.2 eV (0.61 on average) were 25% off, and 100% had the right sign. So rev-vdW-DF2 missed our pass mark (0.2 eV and 25%, with differences under 50% off and 85% right in sign). Trends between faces are barely tested. No measured case had a halogen, a precursor or a large ligand, or was on Mo or a compound.", "That check is of clean faces. Among spectators only two values were checked, water's binding among O on Ru and CO's barrier to burning among O on Rh (with 0.44 of a layer, against the measured 0.5), and the mean absolute error was 0.18 eV (20% of the mean size) in rev-vdW-DF2, 0.33 (37%) in r²SCAN+rVV10, 0.18 (21%) in optB88-vdW and 0.27 (30%) in RPBE. These are too few for a pass.", "A lower arrangement may exist. A fragment that is no step's reactant has seldom had such a start.", "Of 161 random states and tops on covered faces, a search twice as long from another seed found one lower by over 0.1 eV for 29 (18%), by 1.12 eV at most, and only a higher one for 25. It found one for 1 of the 2 that had none.", "In 14 random cases with no spin in the narrower cells, VASP's r²SCAN+rVV10 gave the saddles' heights over their two ends within 0.008 eV of this program's on average (1.0% of their mean size), and 0.04 eV at worst."], "search": "The learned potential PET-MAD relaxed 112 starts, and then 96 changes to the lowest. Another learned potential relaxed the lowest again, with more starts. DFT relaxed 4 of the proposed structures.", "reaction": "5 CH4(g) + 2 H2O(g) → CH3C(O)CHC(CH2)O* + 9 H2(g)", "its_energy_eV": {"covered": {"rev-vdW-DF2": 4.37, "r²SCAN+rVV10": 4.48, "optB88-vdW": 4.18, "RPBE": 6.71, "range": "2.53 eV, 51% of their mean size (0.30 eV without RPBE)", "signs": "agree"}, "clean": {"rev-vdW-DF2": 4.35, "r²SCAN+rVV10": 4.65, "optB88-vdW": 4.22, "RPBE": 6.87}}, "rise_from_the_clean_face_eV": {"rev-vdW-DF2": 0.01, "r²SCAN+rVV10": -0.17, "optB88-vdW": -0.04, "RPBE": -0.16, "range": "0.18 eV, of values near zero (0.18 eV without RPBE)", "signs": "too near zero to tell"}, "in_rev-vdW-DF2": {"bonded": "O to 1 Si (×2); C to 1 Si (×2)", "bonded_on_the_clean_face": "C to 1 Rh (×3); O to 1 Rh (×2)", "bonds_to_the_slab_Å": {"O5–Si(l)": [1.68], "C6–Si(l)": [1.95], "C8–Si(l)": [2.0], "O13–Si(l)": [1.68]}, "own_bonds_Å": {"C1–C4": 1.34, "C4–O5": 1.38, "C4–C6": 1.48, "C6–C8": 1.55, "C8–C9": 1.52, "C8–O13": 1.45}, "bader_charge_e": -2.64, "bader_charges_e": {"C1": -0.01, "C4": 0.45, "O5": -1.37, "C6": -0.56, "C8": -0.09, "C9": 0.03, "O13": -1.3}, "work_function_eV": {"the_layer_alone": 5.15, "with_it": 4.67}, "structure_Å": "C1 0.00 0.00 5.17; H2 -0.94 -0.49 5.44; H3 0.90 -0.25 5.72; C4 0.04 0.90 4.18; O5 -1.12 1.25 3.51; C6 1.24 1.61 3.68; H7 2.11 1.40 4.33; C8 1.08 3.14 3.58; C9 0.51 3.78 4.83; H10 1.13 3.50 5.70; H11 0.52 4.88 4.73; H12 -0.52 3.45 5.00; O13 2.42 3.65 3.38; Si(l) -1.41 1.07 1.87; Si(l) 1.71 1.00 1.88; Si(l) 0.12 3.63 1.89; Si(l) 3.10 3.56 1.84"}, "notes": ["Some of the clean face's values are from a cell of another width."], "run_times": ["a search for a fragment's layers with the learned potential PET-MAD (133 atoms): 6,800 s on 16 vCPUs (Intel Xeon).", "anneals by molecular dynamics, and relaxations with a learned potential, and not DFT (125 atoms): 88 s on one shared H100.", "relaxations with a learned potential, and not DFT, 2 runs (125 to 138 atoms): 2 to 32 s each on one shared H100.", "rev-vdW-DF2 relaxation of a slab in our DFT code, 8 runs (125 to 138 atoms): 75 to 895 s each on 16 vCPUs (AMD EPYC, Intel Xeon).", "rev-vdW-DF2 single point on a slab in our DFT code, with a search for lower electronic states, 2 runs (125 atoms): 73 to 1,546 s each on 16 vCPUs (AMD EPYC, Intel Xeon).", "a search for a fragment's poses with the learned potential PET-MAD (138 atoms): 1,186 s on 16 vCPUs (AMD EPYC).", "a run of our DFT code that needed more memory, 3 runs (125 to 138 atoms): 1,057 to 1,871 s each on 16 vCPUs (AMD EPYC, Intel Xeon).", "rev-vdW-DF2 single point on a slab in our DFT code, with a search for lower electronic states, 3 runs (125 to 138 atoms): 556 to 1,485 s each on 32 vCPUs (Intel Xeon).", "r²SCAN+rVV10 single point on a slab in our DFT code, with a search for lower electronic states, 2 runs (125 to 138 atoms): 315 to 874 s each on 16 vCPUs (AMD EPYC, Intel Xeon).", "optB88-vdW single point on a slab in our DFT code, with a search for lower electronic states, 2 runs (125 to 138 atoms): 115 to 154 s each on 16 vCPUs (AMD EPYC).", "RPBE single point on a slab in our DFT code, with a search for lower electronic states, 2 runs (125 to 138 atoms): 93 to 116 s each on 16 vCPUs (AMD EPYC).", "rev-vdW-DF2 force constants of an adsorbate by finite differences in our DFT code, 3 runs (138 atoms): 886 to 1,418 s each on 16 vCPUs (AMD EPYC)."]}